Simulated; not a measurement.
{"material": "amorphous Hf₂Sc₂O₇ on GaP", "family": "amorphous insulators on silicon, germanium and other cubic channels", "design": {"channel": "GaP", "host": "Hf", "guest": "Sc", "share": 0.5, "nitrogen": 0}, "what": "one cell of amorphous Hf₂Sc₂O₇", "formula": "Hf18Sc18O63", "method": "Quenched from the melt with the learned potential PET-MAD, which also gave the vibrations, and relaxed with its cell in r²SCAN (our DFT code). The gap with vibrations is from one snapshot, so its difference from the gap at rest is noisy. A gap is at Γ. It passes over one filled level for every 20 anions, and up to as many empty ones that are spread over fewer than ten atoms. The optical permittivity is from r²SCAN in VASP.", "check_against_measurements": {"summary": "This method failed its check, against internal photoemission from one group on 12 channels and photoemission from seven groups on silicon. Between channels, a change in the insulator's conduction edge over the channel's valence edge was 0.68 eV off (root mean square), where 0.5 was allowed and predicting no change gives 0.70. A change of insulator was 0.69 eV off for electrons, against 0.64, and 0.87 for holes, against 0.92. Without silica, both were about twice as far off as predicting no change. Against internal photoemission, the conduction edges of insulators other than silica lay 0.5 eV too low on silicon, on average, and 0.5 eV too high on germanium. Barriers for holes were 0.7 eV too high on average, and Al₂O₃'s and HfO₂'s on silicon 0.9 to 2.3 eV too high. Nine of the alloy channels weren't compared, SiGe among them. The channel's gap, which the barrier for electrons subtracts, is unchecked, as are the density, the permittivity and the bonds.", "properties": {}}, "caveats": ["By our own rule, a cell is partly crystallised if its cations' strongest Bragg peak is over half a perfect crystal's. Glassy ones have 0.15 to 0.4 of it, and some lie between.", "The hybrid's gaps of these glasses can miss those of real films by about 2 eV either way. Silica's is 9.9 eV against a measured 8.9 (Afanas'ev and Stesmans, 2000)."], "quench_ps": 14.4, "partly_crystallised": false, "density_g_cm3": 6.555, "optical_permittivity_zz": 4.121, "gap_ev": {"r2scan": 4.456, "hse06": 5.566, "dielectric_dependent_pbe0": 6.257, "dielectric_dependent_pbe0_with_vibrations": 6.258}, "cations": {"Hf": {"anions_around": 6.389, "median_bond_angstrom": 2.103}, "Sc": {"anions_around": 6.056, "median_bond_angstrom": 2.122}}, "largest_force_left_ev_angstrom": 0.042, "structure_from_learned_potential": {"lattice_angstrom": [[10.862, 0.0, 0.0], [0.0, 10.862, 0.0], [0.0, 0.0, 10.862]], "sites_fractional": [["Hf", 0.0317, 0.6898, 0.2308], ["Hf", 0.6358, 0.3193, 0.3793], ["Hf", 0.7768, 0.5522, 0.2388], ["Sc", 0.8413, 0.5844, 0.9302], ["Sc", 0.1827, 0.2519, 0.2357], ["O", 0.3453, 0.1697, 0.1939], ["O", 0.9814, 0.5288, 0.8175], ["Hf", 0.1182, 0.5773, 0.9533], ["O", 0.858, 0.9121, 0.4378], ["O", 0.7367, 0.1368, 0.0738], ["O", 0.695, 0.9877, 0.8054], ["O", 0.4027, 0.9394, 0.2063], ["O", 0.1352, 0.3815, 0.8914], ["Hf", 0.8545, 0.2268, 0.1843], ["O", 0.4664, 0.3685, 0.0297], ["O", 0.9684, 0.5664, 0.0727], ["O", 0.1916, 0.9764, 0.5704], ["O", 0.7052, 0.5856, 0.8017], ["Sc", 0.583, 0.6666, 0.9571], ["O", 0.0664, 0.4934, 0.5696], ["Sc", 0.8032, 0.084, 0.4629], ["O", 0.5646, 0.3981, 0.5401], ["Hf", 0.7452, 0.7849, 0.7301], ["O", 0.1585, 0.0921, 0.3306], ["Sc", 0.2586, 0.8928, 0.747], ["O", 0.5157, 0.4342, 0.2944], ["Sc", 0.4912, 0.8169, 0.6002], ["Sc", 0.035, 0.3657, 0.7285], ["O", 0.6668, 0.8932, 0.5824], ["O", 0.1193, 0.7268, 0.8294], ["O", 0.2007, 0.2772, 0.6485], ["O", 0.2838, 0.5171, 0.004], ["O", 0.3215, 0.7659, 0.6239], ["O", 0.7694, 0.1377, 0.6419], ["O", 0.2496, 0.4219, 0.2453], ["Sc", 0.7148, 0.5114, 0.6228], ["Sc", 0.5013, 0.565, 0.4302], ["O", 0.099, 0.7488, 0.5553], ["O", 0.6661, 0.8965, 0.2694], ["O", 0.7139, 0.5922, 0.0639], ["Sc", 0.3987, 0.4908, 0.1548], ["O", 0.0287, 0.2255, 0.1214], ["O", 0.8602, 0.7056, 0.3031], ["O", 0.3426, 0.9017, 0.9219], ["Hf", 0.1643, 0.1549, 0.5116], ["Hf", 0.1771, 0.4862, 0.4095], ["Sc", 0.0816, 0.1489, 0.9438], ["O", 0.1021, 0.9852, 0.8279], ["Hf", 0.5907, 0.0814, 0.6527], ["O", 0.9092, 0.8939, 0.6873], ["O", 0.1797, 0.651, 0.3352], ["Hf", 0.0322, 0.8588, 0.9532], ["O", 0.8649, 0.7618, 0.884], ["O", 0.409, 0.7098, 0.3578], ["O", 0.9763, 0.5064, 0.309], ["O", 0.8577, 0.3964, 0.6313], ["O", 0.4932, 0.2189, 0.7122], ["Sc", 0.0436, 0.9886, 0.2294], ["Sc", 0.7349, 0.776, 0.4263], ["Sc", 0.2607, 0.799, 0.4475], ["O", 0.749, 0.4767, 0.4167], ["O", 0.377, 0.4378, 0.7603], ["O", 0.4971, 0.0847, 0.9955], ["O", 0.6219, 0.8427, 0.0377], ["O", 0.8342, 0.6747, 0.603], ["Hf", 0.0145, 0.9064, 0.5281], ["Sc", 0.0124, 0.6462, 0.6698], ["Hf", 0.515, 0.7893, 0.2217], ["O", 0.337, 0.4829, 0.4957], ["O", 0.096, 0.3088, 0.4053], ["O", 0.0859, 0.8561, 0.3435], ["O", 0.1364, 0.9957, 0.0678], ["O", 0.2629, 0.1813, 0.9532], ["O", 0.7345, 0.3675, 0.1884], ["O", 0.4488, 0.9675, 0.7126], ["O", 0.5756, 0.182, 0.2618], ["O", 0.5667, 0.7715, 0.7997], ["O", 0.4658, 0.6585, 0.0986], ["Hf", 0.7694, 0.9478, 0.1152], ["Hf", 0.391, 0.3356, 0.6118], ["Hf", 0.3259, 0.0312, 0.0574], ["Sc", 0.9215, 0.4, 0.4582], ["O", 0.1282, 0.7322, 0.0693], ["O", 0.6026, 0.1355, 0.4721], ["O", 0.3505, 0.1983, 0.4653], ["O", 0.8684, 0.0546, 0.2498], ["O", 0.4264, 0.9289, 0.4524], ["O", 0.9695, 0.2104, 0.8087], ["Hf", 0.4391, 0.0806, 0.3479], ["Hf", 0.3199, 0.3587, 0.9082], ["O", 0.984, 0.0994, 0.5384], ["Hf", 0.8747, 0.0552, 0.7721], ["O", 0.6329, 0.6577, 0.305], ["Sc", 0.5265, 0.9354, 0.8867], ["Sc", 0.5658, 0.2238, 0.0874], ["O", 0.8235, 0.2512, 0.376], ["O", 0.5996, 0.6625, 0.5552], ["O", 0.9328, 0.8522, 0.1285], ["O", 0.9016, 0.0075, 0.956]]}, "structure_after_r2scan": {"lattice_angstrom": [[11.0, -0.282, 0.116], [-0.282, 11.059, -0.082], [0.116, -0.082, 10.483]], "sites_fractional": [["Hf", 0.0511, 0.6742, 0.2605], ["Hf", 0.6393, 0.3289, 0.3571], ["Hf", 0.7726, 0.5593, 0.2184], ["Sc", 0.8245, 0.5804, 0.9229], ["Sc", 0.1643, 0.2401, 0.2542], ["O", 0.3064, 0.1432, 0.2174], ["O", 0.9662, 0.518, 0.8256], ["Hf", 0.1013, 0.565, 0.9662], ["O", 0.8862, 0.9274, 0.4156], ["O", 0.7365, 0.1444, 0.0459], ["O", 0.6784, 0.0221, 0.7969], ["O", 0.4081, 0.9415, 0.2154], ["O", 0.1224, 0.3861, 0.893], ["Hf", 0.8557, 0.2363, 0.156], ["O", 0.4466, 0.361, 0.0274], ["O", 0.9351, 0.5551, 0.0864], ["O", 0.2112, 0.9777, 0.5614], ["O", 0.6947, 0.5831, 0.7928], ["Sc", 0.5664, 0.67, 0.9516], ["O", 0.0823, 0.4953, 0.5919], ["Sc", 0.7693, 0.0651, 0.4024], ["O", 0.5749, 0.4047, 0.5286], ["Hf", 0.7458, 0.7721, 0.7144], ["O", 0.102, 0.0876, 0.364], ["Sc", 0.2679, 0.8902, 0.7515], ["O", 0.5315, 0.4557, 0.282], ["Sc", 0.4971, 0.8107, 0.5893], ["Sc", 0.023, 0.3627, 0.7351], ["O", 0.6769, 0.8831, 0.5682], ["O", 0.1125, 0.7086, 0.8432], ["O", 0.2233, 0.2783, 0.6812], ["O", 0.269, 0.5123, 0.0127], ["O", 0.3248, 0.7629, 0.6289], ["O", 0.7684, 0.117, 0.5907], ["O", 0.2567, 0.403, 0.2608], ["Sc", 0.7219, 0.5078, 0.6121], ["Sc", 0.5113, 0.5731, 0.4307], ["O", 0.0965, 0.7692, 0.5793], ["O", 0.6758, 0.9173, 0.2808], ["O", 0.6914, 0.5961, 0.0537], ["Sc", 0.3925, 0.4853, 0.154], ["O", 0.0323, 0.233, 0.1154], ["O", 0.8767, 0.6887, 0.3123], ["O", 0.3428, 0.8931, 0.9327], ["Hf", 0.1742, 0.1583, 0.5386], ["Hf", 0.1913, 0.4798, 0.4278], ["Sc", 0.0724, 0.1281, 0.9419], ["O", 0.1153, 0.965, 0.8324], ["Hf", 0.5807, 0.0734, 0.6244], ["O", 0.8936, 0.8992, 0.6836], ["O", 0.21, 0.6462, 0.3549], ["Hf", 0.0255, 0.8469, 0.9542], ["O", 0.8656, 0.7508, 0.8721], ["O", 0.4384, 0.7425, 0.3961], ["O", 0.0204, 0.5, 0.3279], ["O", 0.8583, 0.3911, 0.6257], ["O", 0.5068, 0.2149, 0.6959], ["Sc", 0.0182, 0.9678, 0.247], ["Sc", 0.7531, 0.7815, 0.4151], ["Sc", 0.2569, 0.8003, 0.459], ["O", 0.7654, 0.4753, 0.3991], ["O", 0.4022, 0.4352, 0.7733], ["O", 0.4825, 0.0901, 0.9968], ["O", 0.6183, 0.8487, 0.0391], ["O", 0.8455, 0.6662, 0.5971], ["Hf", 0.0223, 0.9239, 0.5408], ["Sc", 0.0149, 0.6423, 0.6787], ["Hf", 0.5234, 0.8029, 0.2267], ["O", 0.3559, 0.4849, 0.5043], ["O", 0.1003, 0.3045, 0.438], ["O", 0.0965, 0.8405, 0.3474], ["O", 0.1213, 0.9877, 0.0793], ["O", 0.2516, 0.175, 0.9558], ["O", 0.7385, 0.3729, 0.1643], ["O", 0.4483, 0.9607, 0.7163], ["O", 0.55, 0.2076, 0.2318], ["O", 0.5717, 0.778, 0.7961], ["O", 0.4593, 0.6643, 0.1116], ["Hf", 0.7739, 0.9575, 0.0848], ["Hf", 0.4083, 0.3386, 0.6156], ["Hf", 0.3134, 0.0288, 0.0617], ["Sc", 0.9253, 0.3879, 0.4496], ["O", 0.1112, 0.7196, 0.0849], ["O", 0.602, 0.157, 0.4424], ["O", 0.3484, 0.206, 0.4675], ["O", 0.8626, 0.0652, 0.2211], ["O", 0.4672, 0.9705, 0.4799], ["O", 0.9505, 0.2131, 0.8304], ["Hf", 0.44, 0.0929, 0.3445], ["Hf", 0.3007, 0.3549, 0.9039], ["O", 0.0117, 0.0991, 0.6164], ["Hf", 0.8574, 0.0702, 0.7466], ["O", 0.6448, 0.6754, 0.298], ["Sc", 0.5253, 0.9429, 0.8862], ["Sc", 0.5735, 0.236, 0.0515], ["O", 0.8208, 0.2498, 0.3518], ["O", 0.6158, 0.6597, 0.5614], ["O", 0.9103, 0.8519, 0.1221], ["O", 0.9013, 0.9967, 0.9376]]}, "run_times": ["r²SCAN and HSE06 on the channel's crystal in our DFT code (8 atoms): 15 s on 16 vCPUs (AMD EPYC).", "melt, quench and vibrations of the glass with PET-MAD, 6 runs (99 atoms): 1,914 to 2,050 s each on 4 vCPUs (AMD EPYC).", "r²SCAN relaxation of the glass in our DFT code, 6 runs (99 atoms): 105 to 473 s each on 16 vCPUs (AMD EPYC, Intel Xeon).", "levels of the glass in our DFT code, once with HSE06 and twice with dielectric-dependent PBE0, 6 runs (99 atoms): 345 to 867 s each on 16 vCPUs (AMD EPYC, Intel Xeon).", "melt and quench of the insulator on the channel with PET-MAD, 10 runs (221 atoms): 519 to 1,224 s each on 16 vCPUs (AMD EPYC, Intel Xeon).", "r²SCAN relaxation of the stack in our DFT code, 10 runs (221 atoms): 170 to 660 s each on 16 vCPUs (AMD EPYC, Intel Xeon)."]}